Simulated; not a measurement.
{"formula": "In2SiF6", "space_group": "Fmmm", "property": "Seebeck coefficient against doping and temperature", "of": {"carriers": "electrons"}, "method": {"name": "Boltzmann equation at a constant relaxation time, on r²SCAN's bands with spin–orbit coupling and without rVV10", "program": "The DFT code and BoltzTraP2 26.3.1", "known_error": "In our only tests with gaps over 1 eV in r²SCAN, on three oxides and TiCoSb, whose gaps reach 2.2 eV, it fell short of all 14 measured coefficients, typically by a third."}, "notes": ["BoltzTraP2 interpolated the bands from 299 k-points that symmetry leaves distinct, and misses further points near the edges by about 1 meV.", "Each mass is that of one parabolic band with as many electrons and the same conductivity or Seebeck coefficient.", "The values without an axis are for grains of all orientations side by side.", "While one sign of carrier conducts, the coefficient depends on how the relaxation time changes with energy, and not on its length. The second set of values has scattering in proportion to the density of states, which in doped crystals missed measurements by more, nearly always falling short, and sometimes had the wrong sign.", "Doping only moves the Fermi level in the static crystal's bands, which is crude at 10²¹ per cm³. Phonon drag and polarons are left out, and whether the crystal can be so doped or so heated isn't calculated.", "The remaining notes are on the crystal's structure and ground state.", "The gap of a halide in r²SCAN+rVV10 is typically 25 to 35% too narrow, by our tests."], "caution": "Some of these results are doubtful; see the notes after them.", "structure": {"cell": {"a": 6.041, "b": 7.084, "c": 13.273}, "sites": [["In", "8i", 0, 0, 0.3417], ["Si", "4a", 0, 0, 0], ["F", "8g", 0.2837, 0, 0], ["F", "16m", 0, 0.1666, 0.0906]], "relaxed_in": "r²SCAN+rVV10", "starting_structure": "a guess, made by putting other elements into another crystal's structure, and relaxing or resizing it with learned potentials"}, "values": {"net_doping_per_cm3": [1e+18, 1e+19, 1e+20, 1e+21], "seebeck_coefficient_microvolt_per_K": {"300 K": [-521, -325, -147, -39], "600 K": [-618, -420, -230, -81], "900 K": [-676, -478, -284, -122]}, "seebeck_coefficient_with_scattering_by_density_of_states_microvolt_per_K": {"300 K": [-467, -273, -104, -24], "600 K": [-560, -363, -176, -44], "900 K": [-615, -417, -225, -68]}, "seebeck_coefficient_by_axis_microvolt_per_K": {"a": {"300 K": [-523, -327, -149, -40], "600 K": [-621, -423, -232, -78], "900 K": [-676, -478, -284, -113]}, "b": {"300 K": [-522, -325, -147, -38], "600 K": [-617, -420, -229, -82], "900 K": [-678, -480, -287, -131]}, "c": {"300 K": [-515, -318, -138, -41], "600 K": [-604, -406, -216, -99], "900 K": [-674, -476, -285, -150]}}, "conductivity_over_relaxation_time_1e18_per_ohm_m_s": {"300 K": [0.027, 0.27, 2.7, 24], "600 K": [0.026, 0.26, 2.6, 23], "900 K": [0.025, 0.25, 2.5, 23]}, "conductivity_over_relaxation_time_by_axis_1e18_per_ohm_m_s": {"a": {"300 K": [0.052, 0.52, 5.1, 49], "600 K": [0.051, 0.51, 5.0, 47], "900 K": [0.049, 0.49, 4.9, 45]}, "b": {"300 K": [0.018, 0.18, 1.7, 15], "600 K": [0.017, 0.17, 1.7, 15], "900 K": [0.016, 0.16, 1.6, 15]}, "c": {"300 K": [0.012, 0.12, 1.2, 7.5], "600 K": [0.011, 0.11, 1.0, 8.1], "900 K": [0.0098, 0.098, 0.96, 8.9]}}, "fermi_level_above_the_conduction_band_bottom_eV": {"300 K": [-0.09, -0.03, 0.05, 0.26], "600 K": [-0.24, -0.12, 0.02, 0.25], "900 K": [-0.41, -0.23, -0.04, 0.23]}, "conductivity_mass_in_electron_masses": {"300 K": [1.0, 1.0, 1.1, 1.2], "600 K": [1.1, 1.1, 1.1, 1.2], "900 K": [1.1, 1.1, 1.1, 1.2]}, "seebeck_mass_in_electron_masses": {"300 K": [1.2, 1.2, 1.3, 1.3], "600 K": [1.3, 1.3, 1.3, 1.4], "900 K": [1.4, 1.4, 1.4, 1.5]}, "highest_power_factor_over_relaxation_time_1e10_W_per_m_K2_s": {"300 K": 5.8, "600 K": 17, "900 K": 34}, "doping_at_that_power_factor_per_cm3": {"300 K": 2e+20, "600 K": 4e+20, "900 K": 1e+21}, "seebeck_coefficient_at_that_power_factor_microvolt_per_K": {"300 K": -120, "600 K": -129, "900 K": -122}, "gap_of_these_bands_eV": 2.55}, "ground_state": {"method": "r²SCAN+rVV10", "program": "dft", "energy_above_hull_meV_per_atom": 0, "magnetic_order": "none"}, "notes_on_the_results": {"notes": ["The bands have a gap of 2.55 eV, against a gap of 2.57 eV without spin–orbit coupling.", "Within 0.3 eV of their bottom, the conduction bands have minima at the zone-boundary point k = (0, 1, 1) (one valley). Here k is in the reciprocal axes of the conventional cell. Valleys with a barrier of under 15 meV between them count as one.", "The highest power factor is sought among the dopings of 10¹⁷ to 10²¹ per cm³ that give the coefficient the carriers' own sign, and leave the Fermi level within 0.5 eV of the gap. At 900 K it is still rising at one of those limits.", "The remaining notes are on the crystal's structure and ground state.", "The crystal's relaxation began in space group C2/m with 9 atoms in the primitive cell, and ended within 0.03 Å of the higher symmetry of space group Fmmm."]}, "run_times": {"this_property": ["r²SCAN single point, 2 runs (9 atoms): 6 s (72 k-points) and 7 s (300 k-points) on 4 vCPUs (AMD EPYC).", "r²SCAN single point with band energies, 3 runs (9 atoms, 72 k-points): from 10 s (bands at 48 k-points) to 15 s (bands at 135 k-points) on 4 vCPUs (AMD EPYC), summing to 37 s.", "r²SCAN+SOC single point with band energies, 3 runs (9 atoms, 72 k-points): from 9 s (bands at 62 k-points) to 20 s (bands at 191 k-points) on 16 vCPUs (AMD EPYC), summing to 42 s.", "BoltzTraP2, band interpolation and Boltzmann transport (9 atoms, 3 bands, 299 irreducible k-points): 6 s on 4 vCPUs (AMD EPYC).", "BoltzTraP2, band interpolation and search for valleys (9 atoms, 3 bands, 299 irreducible k-points): 4 s on 4 vCPUs (AMD EPYC).", "Together these used 15 vCPU-minutes."]}}